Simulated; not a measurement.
{"formula": "Zr4RhIr2", "space_group": "R-3m", "property": "orbital make-up of the electronic states", "method": {"name": "r²SCAN, with Löwdin's projections of the states", "program": "our DFT code", "known_error": "In our tests on 61 crystals, our DFT code and VASP agreed within 0.05 eV on a centre and 1 point on a share nine times in ten, but another choice of orbitals often changes a share by 10 to 60% of itself, and typically moves a centre by 0.1 eV, or by 0.3 for an early metal's d and 0.7 for a metal's p."}, "notes": ["Our DFT code projects the states on free atoms' orbitals, made orthogonal by Löwdin's method, and our own script averages over energy, so counts and shares are approximate.", "A shell's centre is the mean energy of the middle 80% of its filled states, over all its element's atoms, and its marks are the means around their 10% and 90% points. Its count includes its share of the bonds, so a formally empty shell has one too.", "Energies are from the Fermi level, and states are counted down to −12 eV, or −17 for Zr 4d. A shell may have gaps between its marks, so its centre is a mean and needn't be a level. Weight in a distant band can pull a mark far out, and the centre too.", "Densities of states are of both spins, and are converged to about 5%, except beside narrow peaks and in dips. Those at the Fermi level are averaged over about 0.1 eV, so beside a steep edge they take in its tail.", "The rest of the states lies in shells that aren't named, such as most elements' outer s, or in no orbital, as between the atoms. Most metals' empty p shells aren't projected on, so their neighbours' counts and shares take in part of that weight.", "These states are calculated without spin–orbit coupling, which would split Ir 5d."], "structure": {"cell": {"a": 4.6, "c": 22.415}, "sites": [["Zr", "6c", 0, 0, 0.1278], ["Zr", "6c", 0, 0, 0.3782], ["Rh", "3a", 0, 0, 0], ["Ir", "6c", 0, 0, 0.2512]], "relaxed_in": "r²SCAN", "starting_structure": "a calculated one from the Alexandria database"}, "values": {"filled_shells": {"Zr 4d": {"electrons_per_atom": 2.9, "centre_eV": -2.9, "lower_mark_eV": -5.1, "upper_mark_eV": -0.5}, "Rh 4d": {"electrons_per_atom": 8.3, "centre_eV": -3.3, "lower_mark_eV": -4.9, "upper_mark_eV": -2.0}, "Ir 5d": {"electrons_per_atom": 7.9, "centre_eV": -3.78, "lower_mark_eV": -4.7, "upper_mark_eV": -2.4}}, "states_at_the_fermi_level_per_eV_per_atom": 0.71, "mean_states_per_eV_per_atom_in_ranges_from_the_fermi_level": {"−1.5 to 0 eV": 0.47, "−0.3 to 0 eV": 0.62, "0 to 0.3 eV": 0.89, "0 to 1.5 eV": 1.22}, "shares_at_the_fermi_level_percent": {"Zr 4d": 61, "Rh 4d": 16, "Ir 5d": 11, "the rest": 12}, "states_at_the_fermi_level_per_eV_per_atom_of_its_element": {"Zr 4d": 0.76, "Rh 4d": 0.79, "Ir 5d": 0.27}}, "ground_state": {"method": "r²SCAN", "program": "our DFT code", "energy_above_hull_meV_per_atom": 70, "magnetic_order": "none"}, "notes_on_the_results": {"notes": ["Within 1.5 eV of the Fermi level the density of states, per eV and atom and averaged over about 0.1 eV, is highest (1.51) at +0.60 eV. Within 1.5 eV of the Fermi level it is lowest (0.33) at −0.40 eV."]}, "run_times": {"this_property": ["Our DFT code, r²SCAN single point with density of states (7 atoms, 9×9×9 k-mesh, 17×17×17 k-mesh for the density of states): 34 s on 16 vCPUs (Intel Xeon)."]}}